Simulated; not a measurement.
{"formula": "Ca4Ag2Au", "space_group": "R-3m", "property": "optical response and colour of a metal", "method": {"name": "r²SCAN", "program": "dft", "known_error": "In our tests on 21 metals, its reflectance near 633 nm missed the measured one by 4 percentage points in the median, but by 19 to 28 in copper, TiN and AuAl₂, and in an earlier test by 38 in VN."}, "notes": ["The spectrum is that of independent particles, without local fields or spin–orbit coupling. The free electrons' damping isn't calculated, but taken as 0.1 eV. The transitions between bands are smeared by 0.1 eV, and their lifetimes, which would smooth peaks and dips, are left out.", "A reflectance is a flat surface's at normal incidence, and the colour is that of its mirror reflection in daylight. They and ε are means over polarisations. The film is free-standing and has that mean ε, and the sunlight is AM1.5G. The sphere is far smaller than the wavelength, and a value for a range is a mean over photon energy. The dip is the lowest clear local minimum from 390 to 750 nm, and its place is only rough.", "r²SCAN puts the filled d bands of Ag too high, so any transitions from them begin too low, in a true metal by some tenths of an eV.", "The lowest plasmon is taken as the first energy at which ε₁ rises through zero with an ε₂ under 2, or under 5 if that zero is sharp. The strongest peak of energy loss can lie far higher."], "structure": {"cell": {"a": 5.157, "c": 25.332}, "sites": [["Ca", "6c", 0, 0, 0.1235], ["Ca", "6c", 0, 0, 0.3733], ["Ag", "6c", 0, 0, 0.2499], ["Au", "3a", 0, 0, 0]], "relaxed_in": "r²SCAN", "starting_structure": "a calculated one from the Alexandria database"}, "values": {"unscreened_plasma_energy_of_free_electrons_eV": 3.62, "least_unscreened_plasma_energy_over_polarisations_eV": 3.45, "polarisation_of_plasmon_and_onset": "none, as they are those of the mean ε", "lowest_plasmon_eV": 5.09, "interband_onset_eV": null, "reflectance_percent": {"450 nm": 44, "550 nm": 67, "633 nm": 75, "650 nm": 76}, "permittivity_at_633_nm": {"ε1": -8.9, "ε2": 5.0}, "dip_in_reflectance": {"wavelength_nm": 480, "reflectance_percent": 42}, "interband_ε2": {"0.5 eV": 87, "0.75 eV": 72, "1 eV": 34, "1.25 eV": 20, "1.5 eV": 10, "2 eV": 4.7, "3 eV": 4.5, "5 eV": 2.6}, "plasmonic_quality_−ε1/ε2_at_633_nm": 1.8, "colour_CIELAB": {"L*": 84, "a*": 3, "b*": 20, "C*": 20}, "sunlight_absorbed_by_an_opaque_piece_percent": 30, "daylight_through_a_10_nm_film_percent": 60, "width_of_hyperbolic_range_eV": 0.0, "absorption_of_a_small_sphere_in_water_um2_per_um3": {"400 to 700 nm": 48, "700 to 1350 nm": 4.2}, "mean_interband_ε2_from_800_to_2500_nm": 42}, "ground_state": {"method": "r²SCAN", "program": "dft", "energy_above_hull_meV_per_atom": 84, "magnetic_order": "none"}, "notes_on_the_results": {"notes": ["The free electrons' plasma energy is 3.62 eV (3.7 across c and 3.4 along c). The mean ε₁ first rises through zero at 3.72 eV, but with an ε₂ of 2.3 that is too damped to count as a plasmon. With such a loss a zero counts only if its width is under a fifth of its energy, and this one's width is 0.79 eV. The lowest zero that is sharp, or has little loss, is the plasmon at 5.09 eV. By axis, the lowest plasmons are: 5.10 eV (a zero at 3.72 eV is too damped) across c and 3.72 eV (a zero at 0.37 eV is too damped) along c.", "Up to 8 eV, the mean ε₂ of the transitions between bands has local peaks of 5.3 at 2.8 eV, 4.8 at 4.4 eV, 3.6 at 6.1 eV and 2.7 at 7.4 eV. It is already over 1 at 0.3 eV, the lowest energy that is looked at, so no onset is given. A clear window, in which it stays under 1 just above the plasmon, is looked for only where the plasmon lies under 5 eV.", "At 633 nm, depending on the polarisation, it reflects 73% across c and 78% along c, a contrast of 6 points by the unrounded values.", "Between 0.5 and 5 eV, a small sphere of it in water absorbs with its most prominent peak at 3.36 eV, where its cross-section for each volume is 98 μm² per μm³ and ε is −1.9 + 2.7i. The sphere's plasmon needs ε₁ near −3.5 and a small ε₂.", "From 0.37 eV to 0.56 eV, ε₁ is negative for one polarisation and positive for another, and that is the widest of several such stretches. But to count as hyperbolic it has to be larger in size than ε₂ in both, and no such range is 0.05 eV wide. Within that stretch it comes nearest at 0.45 eV, where ε is −35 + 99i across c and 14 + 102i along c."]}, "run_times": {"this_property": ["r²SCAN single point with independent-particle optics (7 atoms, 338 k-points, 169-point k-mesh for the optics, 124 bands, k·p interpolation between the k-points): 54 s on 4 vCPUs (Intel Xeon)."]}}